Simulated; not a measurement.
{"film": "amorphous In–Zn oxide (In:Zn = 1:5)", "defect": "an oxygen vacancy", "method": "Plane-wave PAW DFT in VASP 6.6.1, with the potentials In_d, Ga_d_GW, Zn, O and H, at 450 eV, in a periodic amorphous cell of about 72 metal atoms, made self-consistent at the one k-point (¼, ¼, ¼). Each run begins with a rough one in PBEsol, which in a charged cell gives a BRMIX warning, as it starts from neutral atoms. Every run is a single point at a structure that r²SCAN relaxed in our DFT code, in a cell that a learned potential had quenched. A defect's structure is a minimum from a search about one site. It needn't be the lowest there, nor its charge the stable one. The cell has one defect for about 100 O, and a uniform background cancels any charge. Its O are matched to the perfect film's by the least movement, which also names any vacant site, and a distance from the defect is from the nearest of that site and its H. r²SCAN and LAK are meta-GGAs, and HSE06 is a screened hybrid. A shift is a core electron's binding energy, as XPS sees it, less its element's mean in the perfect cell. An initial-state shift has no hole, and is that of the depth of r²SCAN's 1s level, for the metals too. A shift with the hole comes from the cost in total energy of taking an electron from one atom's O 1s, In 3d, Ga 2p or Zn 2p shell and out of the cell, while the valence electrons relax, without spin, and the atoms and the other core electrons are held. That cost less the 1s level's depth is set against its mean over eight O, or two atoms of that metal, drawn at random from the perfect cell, and the difference is added to the initial-state shift. A defect's cell is aligned with the perfect one on the levels of the half of the atoms that lie furthest from the defect. The atoms described are any hydroxyl's O, the nearest metal to any H on metal and, where electrons are trapped, the nearby metal or pair of metals whose spheres gain most s electrons in r²SCAN. Beside an H, those must also match the metals that hold the electrons in our DFT code. If that leaves no O or no metal, the most changed one is added, which is that within 4 Å whose 1s level the defect moves most, up or down. In, Ga and Zn count as bonded to O within 2.65, 2.35 and 2.5 Å, and to H within 2.45, 2.2 and 2.25, and H to O within 1.3.", "film's_making": "The film is modelled by 6 cubic, periodic and stoichiometric cells of 150 atoms, with no surface and no hydrogen of their own. A learned potential cooled each from a melt, at 30 K/ps from 1,900 to 700 K, at no pressure. Most compositions were cooled more slowly, but those like this one then tend to crystallise. 2 more of this film's cells were dropped for beginning to crystallise. r²SCAN relaxed the cells to zero pressure, though a cube keeps a shear stress of about 1 GPa, and aged them: it put a vacancy (neutral, and +2) or a proton at each O, or a hydride beside each metal atom, relaxed, undid that and relaxed again, and kept any form that was over 0.04 eV lower with no O–O or metal–metal bond. A wider search can still find lower ones. A sputtered or ALD film isn't made so, and its structure may differ.", "known_errors": "An initial-state shift can have the wrong sign beside a defect: in our first 450 or so defects, r²SCAN's hole added 0.4 to 1.0 eV at a hydroxyl, and took 0.3 to 1.0 eV from a metal with trapped electrons, 0.2 ± 0.1 from a hydride's metal and 0.1 ± 0.2 from an O beside a vacancy. Beside a charged defect that was alone, with no free carriers, the shifts would be roughly 0.2 eV higher for each positive charge and lower for each negative one, which can be 100% of them, and that isn't added. The few drawn atoms leave the zero of the shifts with a hole unsure by about 0.04 eV, or 8% of a shift of 0.5 eV. In five defects' cells, a cutoff of 600 eV or four k-points moved r²SCAN's shifts by at most 0.01 eV, or 2% of their mean size. Between gases, such shifts were within about 5% of those of PySCF with all electrons, though each metal had only two or three gases. No larger cell was tried, and no second code has repeated a film.", "lab_check": "Against hydroxyls' measured O 1s shifts in eight crystalline hydroxides and oxyhydroxides, r²SCAN's were 14% (0.16 eV) off on average, mostly too small, which passes our bar of 25%. LAK's and HSE06's were 12% off. In amorphous InGaZnO₄, ZnGa₂O₄ and ZnAl₂O₄, seven separations of O 1s from a metal's line, less the same in that metal's own oxide, were 92% (0.23 eV) off in r²SCAN, which misses that bar, though the sources themselves scatter by 0.1 to 0.3 eV. The shifts of metal–metal bonds in GaSe and InSe had the right sign and were 33% too small, but are too few for a test. No shift at a vacancy or a hydride was checked.", "series": "XPS shifts: oxygen vacancies in amorphous In–Zn oxide (In:Zn = 1:5)", "cell": {"name": "cell 3, site 88", "atoms_with_no_defect": "In12 Zn60 O78", "side_Å": 12.24, "film's_density_g/cm³": 5.92}, "charge": "+2", "metals_about_the_vacant_site_in_the_perfect_film": "Zn4", "atoms_within_4_Å_of_the_defect_or_described_below,_by_their_numbers_in_this_cell,_xyz_in_Å": "the vacant site: 0.00 0.00 0.00; O 126: 0.29 1.56 -0.28; Zn 55: -1.25 1.15 0.74; Zn 43: -0.22 0.20 -1.83; Zn 38: 1.89 0.78 0.59; Zn 24: 0.38 -2.23 -0.08; O 119: 1.93 -1.20 0.25; O 124: 0.39 -1.63 -2.08; O 125: -1.63 0.23 2.37; O 85: -2.22 0.13 -1.91; O 92: -1.58 -2.62 -0.48; Zn 21: -3.00 -1.32 -0.83; Zn 59: -0.65 -1.32 3.13; O 123: 3.23 1.02 -0.90; O 96: 0.47 1.50 -3.13; O 112: -2.91 2.13 0.68; O 129: 1.04 -2.11 2.86; O 76: 2.95 0.55 2.24; Zn 63: 1.04 3.52 -0.76; Zn 58: 2.42 1.20 -2.64; Zn 42: -3.17 -1.03 2.10; In 9: 2.96 -1.62 2.11; Zn 32: -0.85 -3.16 -2.30", "about_this_form": ["A wider search in r²SCAN has since found a lower form at this site and charge.", "The film doesn't go back once this defect is undone, so its changes include a lasting rearrangement."], "atoms": [{"line": "O 1s of atom 126", "is": "the most changed O within 4 Å", "neighbours_(and_how_many_O_each_metal_has)": "Zn at 1.89 Å (3 O), Zn at 1.98 Å (4 O), Zn at 2.13 Å (4 O), Zn at 2.15 Å (4 O)", "from_the_defect_Å": 1.61, "in_the_perfect_film": "Zn at 1.88 Å (4 O), Zn at 1.98 Å (4 O), Zn at 2.12 Å (4 O), In at 2.30 Å (6 O)", "moved_from_there_Å": 1.51, "initial-state_shift_in_r²SCAN_eV": 0.8, "of_which_the_change_from_the_perfect_film_eV": 0.67, "shift_with_the_hole_eV": {"r²SCAN": 0.64, "LAK": 0.68, "HSE06": 0.7}}, {"line": "Zn 2p of atom 55", "is": "the most changed metal within 4 Å", "neighbours": "O at 1.89, 1.91 and 1.94 Å; nearest metal Zn at 2.71 Å", "from_the_defect_Å": 1.85, "in_the_perfect_film": "O at 1.88, 1.93, 2.06 and 2.12 Å; nearest metal Zn at 2.71 Å", "moved_from_there_Å": 0.21, "initial-state_shift_in_r²SCAN_eV": 1.01, "of_which_the_change_from_the_perfect_film_eV": 0.83, "shift_with_the_hole_eV": {"r²SCAN": 0.8, "LAK": 0.82, "HSE06": 0.91}}], "other_atoms_within_4_Å": {"columns": "the atom (and its neighbours), its distance from the defect in Å, its initial-state shift in r²SCAN, and the change in that from the perfect film, in eV", "rows": ["Zn 43 (4 O) 1.85 0.45 0.53", "Zn 38 (4 O) 2.12 -0.04 -0.19", "Zn 24 (4 O, was 5 O) 2.26 0.63 0.73", "O 119 (InZn3, was InZn4) 2.29 -0.44 0.24", "O 124 (Zn4) 2.67 -0.06 0.34", "O 125 (Zn4) 2.89 0.31 0.34", "O 85 (Zn4) 2.93 0.48 0.11", "O 92 (InZn3) 3.10 0.32 0.26", "Zn 21 (4 O) 3.38 0.07 0.05", "Zn 59 (4 O) 3.45 -0.04 -0.09", "O 123 (Zn4) 3.50 0.04 -0.01", "O 96 (InZn3) 3.51 0.69 0.17", "O 112 (InZn3) 3.67 0.14 0.39", "O 129 (In2Zn2) 3.70 -0.86 -0.13", "O 76 (InZn3) 3.74 -0.08 -0.10", "Zn 63 (4 O) 3.75 0.80 0.29", "Zn 58 (4 O) 3.78 0.41 0.29", "Zn 42 (4 O) 3.94 -0.12 0.05", "In 9 (6 O) 3.98 -0.67 -0.13", "Zn 32 (4 O) 4.00 0.19 0.36"]}, "initial-state_shifts_in_r²SCAN_of_the_cell's_77_O": {"mean_change_from_the_perfect_film_of_the_11_within_4_Å_eV": 0.21, "greatest_eV": {"here": 0.86, "at_the_same_sites_in_the_perfect_film": 0.75}, "number_over_+0.8_eV": {"here": 2, "at_the_same_sites_in_the_perfect_film": 0}}, "rough_addition_to_the_shifts_beside_the_defect_if_it_were_alone,_with_no_background_or_free_carriers,_as_a_point_charge_in_the_film's_calculated_static_permittivity_eV": 0.45, "mean_seconds_for_one_hole_on_16_vCPUs,_with_the_last_two_starting_from_r²SCAN's_orbitals": {"the start in PBEsol": 145, "r²SCAN": 242, "LAK": 284, "HSE06": 1722}, "run_times": ["r²SCAN ground state, with core levels and field gradients, in VASP, 2 runs (149 to 150 atoms): 365 to 383 s each on 16 vCPUs (AMD EPYC, Intel Xeon).", "single points with a core hole in r²SCAN, then LAK, then HSE06, in VASP, 2 runs (149 atoms): 1,957 to 2,831 s each on 16 vCPUs (Intel Xeon).", "LAK ground state, with core levels and field gradients, in VASP (149 atoms): 455 s on 16 vCPUs (AMD EPYC).", "HSE06 ground state, with core levels and field gradients, in VASP (149 atoms): 1,801 s on 16 vCPUs (Intel Xeon)."]}